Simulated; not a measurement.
{"formula": "InCrO3", "space_group": "Pnma", "property": "Raman spectrum", "method": {"name": "harmonic modes at Γ, from force constants by displacements in r²SCAN+U, and Raman tensors by perturbation theory in PBEsol, with Placzek's formula for a powder's areas at 532 nm and 300 K, off resonance", "program": "The DFT code, with our own scripts for the modes, their symmetries and their areas", "known_error": "In our tests on 11 magnets with a gap, ten of them with a U, half of 62 measured Raman lines were met within 1.2%, and nine in ten within 3.8%."}, "notes": ["Strongest means of largest area. Widths aren't calculated, and a narrow line may stand taller.", "At third order the DFT code takes a magnet only in a GGA without a U, whose gap is usually far too narrow, and the response may then be several times too large. So the lines' areas, the permittivity and any longitudinal frequency are unsettled, and nothing that rests on them counts as a value.", "Only a few kinds of bond are examined in naming a mode's motion, so it may also stretch others.", "Scattering by magnons is left out.", "The remaining notes are on the crystal's structure and ground state.", "In our tests on oxides, the gap in r²SCAN with a U missed measured ones by 0.5 eV on average, and was about as often too wide as too narrow.", "r²SCAN+U can choose the wrong magnetic order, or give one to a crystal that really has none."], "caution": "Some of these results are doubtful; see the notes after them.", "values": {"lines_allowed_by_symmetry": 24, "strongest_line_cm-1": null, "strongest_line_percent_of_area": null, "strongest_line_efficiency_1e-9_per_cm_per_sr": null, "total_efficiency_1e-9_per_cm_per_sr": null, "lines": [{"frequency_cm-1": 106, "symmetry": "B3g", "area_percent_of_strongest": null, "kinetic_energy_and_motion": "In 87%"}, {"frequency_cm-1": 123, "symmetry": "Ag", "area_percent_of_strongest": null, "kinetic_energy_and_motion": "In 94%"}, {"frequency_cm-1": 130, "symmetry": "B2g", "area_percent_of_strongest": null, "kinetic_energy_and_motion": "In 95%"}, {"frequency_cm-1": 135, "symmetry": "B1g", "area_percent_of_strongest": null, "kinetic_energy_and_motion": "In 63%, O 37%"}, {"frequency_cm-1": 157, "symmetry": "Ag", "area_percent_of_strongest": null, "kinetic_energy_and_motion": "In 71%, O 29%"}, {"frequency_cm-1": 200, "symmetry": "B2g", "area_percent_of_strongest": null, "kinetic_energy_and_motion": "In 97%"}, {"frequency_cm-1": 222, "symmetry": "B1g", "area_percent_of_strongest": null, "kinetic_energy_and_motion": "O 73%, In 27%"}, {"frequency_cm-1": 261, "symmetry": "Ag", "area_percent_of_strongest": null, "kinetic_energy_and_motion": "O 74%, In 26%"}, {"frequency_cm-1": 294, "symmetry": "B3g", "area_percent_of_strongest": null, "kinetic_energy_and_motion": "O 88%"}, {"frequency_cm-1": 340, "symmetry": "B2g", "area_percent_of_strongest": null, "kinetic_energy_and_motion": "O 98%"}, {"frequency_cm-1": 356, "symmetry": "Ag", "area_percent_of_strongest": null, "kinetic_energy_and_motion": "O 96%"}, {"frequency_cm-1": 408, "symmetry": "B2g", "area_percent_of_strongest": null, "kinetic_energy_and_motion": "O 98%"}, {"frequency_cm-1": 421, "symmetry": "B1g", "area_percent_of_strongest": null, "kinetic_energy_and_motion": "O 94%"}, {"frequency_cm-1": 499, "symmetry": "B3g", "area_percent_of_strongest": null, "kinetic_energy_and_motion": "O 99%"}, {"frequency_cm-1": 503, "symmetry": "Ag", "area_percent_of_strongest": null, "kinetic_energy_and_motion": "O 96%"}, {"frequency_cm-1": 513, "symmetry": "Ag", "area_percent_of_strongest": null, "kinetic_energy_and_motion": "O 99%"}, {"frequency_cm-1": 522, "symmetry": "B3g", "area_percent_of_strongest": null, "kinetic_energy_and_motion": "O 100%; stretches Cr–O"}, {"frequency_cm-1": 551, "symmetry": "B2g", "area_percent_of_strongest": null, "kinetic_energy_and_motion": "O 97%"}, {"frequency_cm-1": 562, "symmetry": "B2g", "area_percent_of_strongest": null, "kinetic_energy_and_motion": "O 100%"}, {"frequency_cm-1": 569, "symmetry": "B1g", "area_percent_of_strongest": null, "kinetic_energy_and_motion": "O 100%; stretches Cr–O"}, {"frequency_cm-1": 594, "symmetry": "Ag", "area_percent_of_strongest": null, "kinetic_energy_and_motion": "O 100%; stretches Cr–O"}, {"frequency_cm-1": 609, "symmetry": "B1g", "area_percent_of_strongest": null, "kinetic_energy_and_motion": "O 97%; stretches Cr–O"}, {"frequency_cm-1": 680, "symmetry": "B3g", "area_percent_of_strongest": null, "kinetic_energy_and_motion": "O 100%; stretches Cr–O"}, {"frequency_cm-1": 690, "symmetry": "B2g", "area_percent_of_strongest": null, "kinetic_energy_and_motion": "O 100%; stretches Cr–O"}], "optical_modes_by_where_symmetry_allows_them": {"Raman": "7Ag + 5B1g + 7B2g + 5B3g", "infrared": "9B1u + 7B2u + 9B3u", "neither Raman nor infrared": "8Au"}, "mean_electronic_permittivity_in_PBEsol": null}, "structure": {"cell": {"a": 5.37, "b": 7.573, "c": 5.172}, "sites": [["In", "4c", 0.0612, 0.25, 0.4794], ["Cr", "4a", 0, 0, 0], ["O", "4c", 0.4415, 0.25, 0.6255], ["O", "8d", 0.1955, 0.5666, 0.6919]], "relaxed_in": "r²SCAN+U (U = 1 eV on Cr)", "starting_structure": "a calculated one from the Materials Project"}, "ground_state": {"method": "r²SCAN+U", "program": "dft", "energy_above_hull_meV_per_atom": 39, "magnetic_order": "antiferromagnetic"}, "notes_on_the_results": {"notes": ["By the unsettled areas, the line of largest area, at 356 cm⁻¹ and of symmetry Ag, has an efficiency of 2101 × 10⁻⁹ per cm and steradian, and 39% of the area of all the lines. Together, they have 5349 × 10⁻⁹ per cm and steradian.", "In the vibration at 356 cm⁻¹, with the largest move of an atom taken as 0.1 Å, the first-order changes of length include 0.00 to +0.03 Å for Cr–O (1.97 to 2.03 Å long, and changing most at 2.03) and −0.09 to 0.00 Å for In–O (2.14 to 2.42 Å long, and changing most at 2.18).", "For the three strongest lines by the unsettled areas, the sites with at least 15% of the kinetic energy are: O1 (92%) in the Ag line at 356 cm⁻¹; O1 (65%) and O2 (31%) in the Ag line at 503 cm⁻¹; O2 (80%) and O1 (19%) in the Ag line at 513 cm⁻¹. An element's sites are numbered in the structure's order.", "With a least direct gap of only 0.59 eV in PBEsol, the Raman strengths are rough, and in our test a gap of 1.2 eV gave ZnO the wrong strongest line. They grow fast as a gap narrows, so any error in the gap shows in them, and a laser of 2.33 eV that is near the real gap, or above it, gives other strengths, by resonance.", "A separate calculation of its harmonic spectrum, by frozen waves, found no imaginary mode at its own wavevectors."]}, "run_times": {"this_property": ["r²SCAN+U finite-difference Γ-point phonons with their ground state (20 atoms, 72 k-points, spin-polarised): 10 min on 16 vCPUs (AMD EPYC).", "PBEsol single point (20 atoms, 54 k-points, spin-polarised): 24 s on 4 vCPUs (Intel Xeon).", "PBEsol single point (20 atoms, 200 k-points, spin-polarised): 13 s on 16 vCPUs (AMD EPYC).", "PBEsol DFPT Raman tensors and χ⁽²⁾ with their ground state (20 atoms, 75 k-points, 384-point k-mesh for the field's response in a reduced basis, spin-polarised): 78 min on 16 vCPUs (AMD EPYC).", "PBEsol single point with band energies, 2 runs (20 atoms, 200 k-points, spin-polarised): 14 s (bands at 40 k-points) and 38 s (bands at 188 k-points) on 16 vCPUs.", "Together these used 24 vCPU-hours."]}}